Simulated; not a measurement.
{"formula": "PdPtTeO6", "space_group": "P-31c", "property": "electronic permittivity and Born charges", "method": {"name": "HSE06 perturbation theory, with the ions held, on the structure from r²SCAN, in its magnetic order", "program": "dft", "known_error": "In our tests of HSE06 on 15 magnetic insulators, beside four in which it gave no value or didn't finish, the electronic permittivity was typically 6% from the measured one, and no crystal's mean error was much over 10%, except in two compounds of Eu, whose values were 20 and 51% too high, but no tested crystal had a moment on a 4d or 5d metal."}, "notes": ["The indices and the reflectance, at normal incidence, hold well below the gap and above the vibrations, and the polarisability is by Clausius and Mossotti's relation. A single permittivity is a mean over directions, and the single index and the reflectance follow from the mean electronic permittivity. The principal indices are listed lowest first, and the birefringence is their spread.", "Tensors have x along a and y in the plane of a and b, and a Born tensor is that of the atom at its site's listed position, with a row for each direction of the field.", "The structure's stability wasn't tested in HSE06.", "The values leave out spin–orbit coupling.", "The remaining notes are on the crystal's structure and ground state.", "r²SCAN can choose the wrong magnetic order, or give one to a crystal that really has none."], "caution": "Some of these results are doubtful; see the notes after them.", "structure": {"cell": {"a": 5.194, "c": 9.192}, "sites": [["Pd", "2b", 0, 0, 0], ["Pt", "2c", "1/3", "2/3", 0.25], ["Te", "2d", "2/3", "1/3", 0.25], ["O", "12i", 0.008, 0.3622, 0.6345]], "relaxed_in": "r²SCAN", "starting_structure": "a calculated one from the Alexandria database"}, "values": {"electronic_permittivity": 5.74, "refractive_index": 2.4, "principal_refractive_indices": [2.218, 2.479, 2.479], "birefringence": 0.26, "reflectance_below_the_gap": 0.169, "electronic_polarisability_Å3_per_formula_unit": 15.7, "electronic_permittivity_tensor": [[6.14, 0, 0], [0, 6.14, 0], [0, 0, 4.92]], "born_charges_e": [{"site": "Pd", "mean": 2.7, "tensor": [[2.45, 0.18, 0], [-0.18, 2.45, 0], [0, 0, 3.2]]}, {"site": "Pt", "mean": 2.73, "tensor": [[3.18, 0, 0], [0, 3.18, 0], [0, 0, 1.83]]}, {"site": "Te", "mean": 5.24, "tensor": [[6.07, 0, 0], [0, 6.07, 0], [0, 0, 3.57]]}, {"site": "O", "mean": -1.78, "tensor": [[-2.39, -0.3, 0.58], [-0.14, -1.51, -0.49], [0.47, -0.56, -1.43]]}]}, "ground_state": {"method": "r²SCAN", "program": "dft", "energy_above_hull_meV_per_atom": 16, "magnetic_order": "antiferromagnetic"}, "notes_on_the_results": {"notes": ["Where the gap without exact exchange is narrow or closed, as it is here, HSE06's electronic permittivity can be far off.", "The remaining notes are on the crystal's structure and ground state.", "Without a U, the gap in r²SCAN of a compound with moments on an open d shell can be several times too narrow."]}, "run_times": {"this_property": ["HSE06 single point (18 atoms, 48 k-points, spin-polarised): 53 s on 16 vCPUs (Intel Xeon).", "HSE06 DFPT permittivity and Born charges with their ground state (18 atoms, 48 k-points, further k-points of its own for the field's response, spin-polarised): 8.6 min on 32 vCPUs (Intel Xeon).", "Together these used 4.8 vCPU-hours."]}}